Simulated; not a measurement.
{"formula": "NiSe2", "space_group": "Pnnm", "property": "Bader charges", "method": {"name": "r²SCAN, with Bader's analysis of the density", "program": "our DFT code", "known_error": "In our tests on over 100 crystals, our DFT code's and VASP's mean charges of an element differed by 0.01 e in the median, and by about 0.3 e at most, in perchlorates, where our DFT code's match a calculation with all the electrons."}, "notes": ["A Bader charge is not an oxidation state: in a salt it's usually smaller, and in an alloy it also counts how the atoms share the space.", "Our own script averages the atoms' charges, and gives any maximum of the density on a bond between two like atoms of a non-metal or metalloid to those atoms.", "The remaining notes are on the crystal's structure and ground state.", "r²SCAN's large moments can open a gap in a chalcogenide or pnictide of Fe, Co or Ni that is really a metal, as FeSe is, though a real gap may also be over twice as wide.", "r²SCAN can choose the wrong magnetic order, or give one to a crystal that really has none."], "caution": "The crystal's structure or ground state is in some doubt; see the notes after the results.", "structure": {"cell": {"a": 4.946, "b": 6.053, "c": 3.74}, "sites": [["Ni", "2a", 0, 0, 0], ["Se", "4g", 0.1948, 0.3817, 0]], "relaxed_in": "r²SCAN", "starting_structure": "a calculated one from the Materials Project"}, "values": {"mean_charges_e": {"Ni": 0.62, "Se": -0.31}, "mean_basin_volumes_Å3": {"Ni": 11.4, "Se": 22.3}}, "ground_state": {"method": "r²SCAN", "program": "our DFT code", "energy_above_hull_meV_per_atom": 0, "magnetic_order": "antiferromagnetic"}, "notes_on_the_results": {"notes": ["The remaining notes are on the crystal's structure and ground state.", "A non-collinear magnetic order, of which none was calculated, is likely to be lower.", "In its magnetic order, a distortion strains the crystal by up to 0.4% and shifts atoms by up to 0.03 Å, which is averaged out in the structure that is given."]}, "run_times": {"this_property": ["Our DFT code, r²SCAN single point with Bader charges (24 atoms, 128 k-points, spin-polarised): 59 s on 16 vCPUs (AMD EPYC)."]}}